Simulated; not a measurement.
{"film": "amorphous In–Si oxide (In:Si = 5:1)", "defect": "one added H", "series": "Added H atoms in amorphous In–Si oxide (In:Si = 5:1), from site to site", "method": "Plane-wave PAW DFT in our DFT code, at the one k-point (¼, ¼, ¼) and at the film's own fixed lattice. r²SCAN found the structures, with the middle of a smooth cutoff at 330 eV in the searches and then at 540 eV. HSE06, DD-PBE0 and HISS are single points at those structures, at 510 eV. DD-PBE0 has 1/ε∞ = 0.274 of exact exchange, by the film's calculated ε∞, and HISS is a double range-separated hybrid. An even number of electrons was relaxed without spin, and then tested for a lower magnetic state in r²SCAN, but in the hybrids only at saddles with a narrow gap. \"HSE06, relaxed\" is no single point, but has each structure converged again in HSE06. At each charge DFT relaxed starting structures about the site, and for a full shell that stayed there a learned potential proposed more. The lowest form at the site was taken, which needn't be the lowest in the cell. Where hops were searched, it then settled, step by step, into any lower minimum that it reaches with its electrons kept, either over less than 0.2 eV or, if that minimum is no hop away, by a way no higher than its lowest hop. Values are for the settled form unless they say otherwise. H was searched throughout one sphere, of radius 3.5 Å about an O, so its forms lie at different places. At +1 it's a hydroxyl. At −1 it was searched as H⁻ on metal, and separately as a hydroxyl beside two electrons that metals trap within 4.2 Å of the H, and a level takes the lower of those in each method unless it says otherwise. That second search mostly began by drawing two metals together as the O between them made way, or by making room for a lone pair on any Sn, Sb or Ge. It had no learned potential, hops or settling, so how fast its form arises is unknown, and charge 0 wasn't started from it. A formation energy has the Fermi level at the conduction edge, counts O from ½O₂ and H from ½H₂ at rest, and has Kumagai and Oba's correction for a charge's images. A level (q/q′) is the Fermi level at which those charges tie. Levels are counted from the same method's conduction edge in the perfect cell, with its atoms at rest, so a negative one is in the gap and a positive one in the band. That edge is at Γ, from a 2×2×2 mesh. Electrons that spread over more than a quarter of the atoms are the band's, and give no value. Atoms' shares and charges, lengths and harmonic wavenumbers are r²SCAN's. A free energy adds the ideal gas and three modes for each atom that comes or goes, and no other change in the film's vibrations or edges. To see whether the glass itself had relaxed, each full shell's form was undone, with any missing O put back in the best of up to 25 holes. A form one hop away wasn't, and may include such a gain. It's the end of one of the lowest few hops, and others may end lower. A metal counts as bonded to O and to H within 2.65 and 2.45 Å for In and 2.15 and 1.95 Å for Si. A bond to O is broken or made if it passes that by 0.15 Å on both sides. Coordinates are in Å from the O, the vacant site, the H or the middle of two H.", "film's_making": "The film is modelled by 6 cubic and periodic cells of 155 atoms, with no surface and no hydrogen of their own. They're fully oxidised (In at +3, Si at +4), so no cation dopes them, and they have no carriers. A learned potential cooled each from a melt, at 30 K/ps from 1,900 to 700 K, at no pressure. Its cations began mixed at random, and cells so small can't show whether they would separate. r²SCAN relaxed the cells to zero pressure, though a cube keeps a shear stress, mostly of 1 to 2 GPa, and aged them: it put a vacancy (neutral, and +2) or a proton at each O, or a hydride beside each metal atom, relaxed, undid that and relaxed again, and kept forms that were over 0.04 eV lower with no O–O or metal–metal bond. A wider search can still find lower ones. A sputtered or ALD film isn't made so, and its structure may differ.", "known_errors": "A random sample of defects was repeated, across some tens of amorphous oxides of In or Sn with various other cations. At the same structures, 34 r²SCAN levels differed in VASP by 0.03 eV, and 70 formation energies by 0.05 (root mean squares; 2 and 4% of the gap). From each method's conduction edge, 136 levels lay on average 0.53 eV higher in r²SCAN than in the RPA with G₀W₀'s edge, and 0.38 higher in HSE06 (20 and 14% of G₀W₀'s gap). DD-PBE0's and HISS's differed from the RPA's by 2 and 4% of it (root mean squares), though their gaps are 19 and 23% wider. None of those was a one-electron level, or that of a hydroxyl's own search. At 16 sites in ten oxides with other cations than In, Ga and Zn, about 50% more starts were added to r²SCAN's search for a hydroxyl at −1. Fourteen kept their energy within 0.05 eV. One came out 0.09 eV higher, and one 0.74 lower, which lowers its level by about a third of r²SCAN's gap. The following tests are of the same methods in amorphous In–Ga–Zn oxides. At 34 sites r²SCAN's search was repeated with twice the effort and another seed. Of their 60 forms, 49 kept their energy within 0.05 eV. Seven came out lower, by up to 0.4 eV (about 30% of r²SCAN's gap), and four higher, by up to 0.75. Forms in five compositions were relaxed again in cells eight times as large, in r²SCAN at the lower cutoff and with no new search. Some bare vacancies then gave their electrons to the band, and fell by 0.4 to 1.5 eV (30% of r²SCAN's gap or more), so the small cell can hold forms that a film wouldn't. They were all three neutral ones whose filled level lay within 0.3 eV of the conduction edge, three of 13 from there to 0.7, and seven of nine at +1 within 0.6, but none of 13 deeper forms. With electrons kept at the defect, 39 levels moved by 0.05 eV (root mean square; 4% of that gap), and 81 formation energies by 0.06, but 20 others, in which more than five atoms move over 0.5 Å, by 0.18 (15%). Those tests were made before the hydroxyl was searched at −1. With about twice the starts its energy stayed within 0.05 eV at 17 of 24 sites, fell at six, by up to 0.3 eV (about 25% of r²SCAN's gap), and rose at one, by 0.4. A site then also starts from the whole cell's other minima, which lowered about one in eight, by a median of 0.3 eV and up to 1.2. Others may be missed by as much. In cells eight times as large, 20 forms with two electrons trapped beside one H were relaxed again too. Five of the nine whose filled level lay over r²SCAN's conduction edge or within 0.3 eV of it gave them to the band, but none of 11 deeper ones. With their electrons kept, their levels moved by 0.05 eV (root mean square; 3% of r²SCAN's gap). With the hydroxyl, 13 r²SCAN levels differed in VASP by 0.02 eV (2% of the gap), and 11 lay on average 0.57 eV over the RPA's, HSE06's 0.36 over, DD-PBE0's 0.04 under and HISS's 0.06 over (19, 12, 1 and 2% of G₀W₀'s gap). The correction for images puts its whole charge at the H, which by a model of two point charges lowers its level by about 0.02 eV.", "lab_check": "Nothing that this method gives for defects in this film has been checked against measurements. Against six measured amorphous oxides with Sn or Mg, HSE06's gaps were on average 31% too narrow, and HISS's and DD-PBE0's 12 and 15% off (root mean squares). What follows is of the same method in oxides of In, Ga and Zn alone. We found no measured thermodynamic level or formation energy of this defect in an amorphous film, so those and their trends with composition are unchecked. r²SCAN and HSE06 make H a shallow donor in crystalline ZnO, In₂O₃ and β-Ga₂O₃, as H or muonium is observed to be, while DD-PBE0 and HISS put its (+1/−1) level 0.3 eV under β-Ga₂O₃'s conduction edge. In dense amorphous InGaZnO₄ each method makes the lowest H⁺ stabler than the lowest H⁻ up to the conduction edge, in all eight cells, and in HSE06 no neutral atom was stable at any of 58 sites, as measured carriers and muons imply. A hydroxyl beside two trapped electrons, which was searched after that check, is stabler than the cell's lowest H⁺ at the edge in one of them in DD-PBE0 and HISS, and in none in r²SCAN or HSE06. With no bar set, H⁻'s filled level there (at the 50 or so sites where it stood out from the valence band) was on average 27% shallower in HSE06 than a measured state that grows with H but may be OH's, and 3 to 6% deeper in HISS and DD-PBE0. Five of hydrogen's harmonic wavenumbers in crystalline ZnO and In₂O₃ were 5.3% from measured ones in r²SCAN (root mean square, with the stretches' anharmonicity taken out), which just misses our bar of 5%. HSE06's gap of amorphous InGaZnO₄ is 21% under measured ones, and DD-PBE0's and HISS's are 8 to 9% over.", "cell": {"atoms": "In50 Si10 O95", "side_Å": 12.83, "film's_density_g/cm³": 6.14}, "site": "cell 3, site 75, an O that was chosen at random, apart from its cell's others", "cell's_gap_eV": {"r²SCAN": 1.38, "HSE06": 2.37, "DD-PBE0": 3.3, "HISS": 3.31, "HSE06, relaxed": 2.46}, "calculated_static_permittivity_in_the_correction": 13.7, "charges": [{"charge": "+1", "starting_structures": "52, of which 14 went to another place or bonding", "hydrogen_is": "a hydroxyl", "hydrogen": [{"nearest_O_Å": 0.98, "next_O_Å": 1.96, "between_those_O_Å": 2.63, "nearest_O's_metals": "In at 2.15 Å (6 O), In at 2.20 Å (6 O), In at 2.28 Å (5 O)", "Bader_charge_e": 0.62}], "from_the_chosen_site_Å": 3.19, "film's_change": {"furthest_move": "O by 0.54 Å", "move_over_0.5_Å": "1 O", "bonds_broken": "1 In–O", "bonds_made": "1 In–O"}, "atoms_within_3.5_Å_xyz": "H 0.00 0.00 0.00; O 0.13 -0.70 -0.67; O -1.22 -0.21 1.52; In -1.85 -1.57 0.05; In 2.27 -0.95 -0.57; O 0.53 2.69 0.46; O 2.25 1.36 -0.95; In -0.36 -0.27 -2.78; O 1.93 -1.38 1.52; Si -2.17 1.04 1.84; O -2.31 -0.81 -1.93; O -2.66 1.70 0.43; O -1.11 1.76 -2.45; In -1.40 3.04 -0.71; Si 2.08 2.72 -0.06", "H's_wavenumbers_cm⁻¹": [3496, 1048, 721], "formation_energy_eV": {"r²SCAN": -0.81, "HSE06": -0.63, "DD-PBE0": -0.23, "HISS": -0.24, "HSE06, relaxed": -0.61}, "of_which_the_images'_correction_in_r²SCAN_eV": 0.12, "to_add_for_a_free_energy_eV": {"for its H, against 0.05 bar of H₂": {"100 °C": 0.44, "250 °C": 0.57}}}, {"charge": "0", "searched_without": "any start from the hydroxyl beside trapped electrons, which with one electron may be a form too, and the lowest", "starting_structures": "2, of which 1 trapped their charge elsewhere in the film and 1 gave electrons to the conduction band", "no_form": "r²SCAN found none here, and the hybrids weren't tried."}, {"charge": "−1", "searched_as": "H⁻ on metal", "starting_structures": "45, of which 12 went to another place or bonding and 4 gave electrons to the conduction band", "hydrogen_is": "H on metal", "hydrogen": [{"nearest_O_Å": 2.572, "its_metals": "In at 1.88 Å (5 O), In at 1.91 Å (4 O)", "Bader_charge_e": -0.45}], "from_the_chosen_site_Å": 2.66, "film's_change": {"furthest_move": "O by 1.32 Å", "move_over_0.5_Å": "1 O", "bonds_broken": "2 In–O", "bonds_made": "2 In–O"}, "atoms_within_3.5_Å_xyz": "H 0.00 0.00 0.00; In -1.35 0.23 1.29; In 1.83 -0.45 -0.28; O -0.32 -2.47 -0.63; O 1.17 0.01 -2.32; O 0.93 2.59 0.07; O -2.38 1.41 -0.15; O -0.50 -1.38 2.39; O 2.35 0.74 1.38; O -0.02 1.72 2.26; Si 1.40 2.00 1.53; In -0.51 -1.42 -2.54; O -1.52 0.49 -2.76; O 2.30 -2.23 0.75; In -1.23 3.11 -0.46; In 0.27 -3.10 1.38; O -3.08 -1.15 1.17", "H's_wavenumbers_cm⁻¹": [1530, 838, 690], "highest_filled_Kohn–Sham_level_with_over_8%_on_H,_where_near_or_over_the_valence_edge_eV": {"r²SCAN": -1.18, "HSE06": -2.02, "DD-PBE0": -2.92, "HISS": -2.82, "HSE06, relaxed": -2.07}, "formation_energy_eV": {"r²SCAN": 1.18, "HSE06": 1.03, "DD-PBE0": 0.62, "HISS": 0.63, "HSE06, relaxed": 0.98}, "of_which_the_images'_correction_in_r²SCAN_eV": 0.1, "to_add_for_a_free_energy_eV": {"for its H, against 0.05 bar of H₂": {"100 °C": 0.31, "250 °C": 0.43}}}, {"charge": "−1", "searched_as": "a hydroxyl beside two trapped electrons", "starting_structures": "86, of which 15 went to another place or bonding, 45 gave electrons to the conduction band and 9 trapped their charge elsewhere in the film. The structure given was relaxed from a minimum of another search in this cell", "hydrogen_is": "a hydroxyl", "hydrogen": [{"nearest_O_Å": 0.986, "next_O_Å": 2.88, "between_those_O_Å": 3.2, "nearest_O's_metals": "In at 2.09 Å (6 O), In at 2.15 Å (5 O)", "Bader_charge_e": 0.5}], "trapped_electrons": {"of_the_highest_filled_level": "In with 4 O has 20% (and gains 0.75 e)"}, "from_the_chosen_site_Å": 2.83, "film's_change": {"furthest_move": "O by 0.87 Å", "move_over_0.5_Å": "4 O", "bonds_broken": "2 In–O", "bonds_made": "2 In–O"}, "atoms_within_3.5_Å_xyz": "H 0.00 0.00 0.00; O -0.49 -0.85 -0.02; In 1.95 1.25 -0.09; In -2.24 -0.57 1.09; In 0.98 -2.29 0.59; O 2.62 -0.93 0.73; O -0.84 0.43 2.73; O -0.70 2.96 -0.46; O 1.32 -2.45 -1.52; O -2.93 1.29 0.11; In 0.13 -1.42 -2.87; In 0.32 2.20 2.36; O -2.26 0.05 -2.42; In 0.16 2.37 -2.40; O 0.56 0.55 -3.35", "H's_wavenumbers_cm⁻¹": [3232, 969, 634], "trapped_electrons'_Kohn–Sham_level_eV": {"r²SCAN": 0.12, "HSE06": -0.22, "DD-PBE0": -0.96, "HISS": -0.49, "HSE06, relaxed": -0.5}, "formation_energy_eV": {"r²SCAN": 0.48, "HSE06": 0.33, "DD-PBE0": -0.01, "HISS": 0.23, "HSE06, relaxed": 0.26}, "of_which_the_images'_correction_in_r²SCAN_eV": 0.06, "to_add_for_a_free_energy_eV": {"for its H, against 0.05 bar of H₂": {"100 °C": 0.42}}, "relaxed_at_+1,_in_r²SCAN_at_the_lower_cutoff": {"over_the_form_given_at_+1_eV": 0.27, "film's_furthest_atom_from_its_first_place_Å": 0.23}}], "level_(+1/−1)_from_the_conduction_edge_eV": {"r²SCAN": 0.65, "HSE06": 0.48, "DD-PBE0": 0.11, "HISS": 0.23, "HSE06, relaxed": 0.44}, "that_level_with_each_form_at_−1_eV": {"searched as H⁻ on metal": {"r²SCAN": 0.99, "HSE06": 0.83, "DD-PBE0": 0.43, "HISS": 0.44, "HSE06, relaxed": 0.79}, "searched as a hydroxyl beside two trapped electrons": {"r²SCAN": 0.65, "HSE06": 0.48, "DD-PBE0": 0.11, "HISS": 0.23, "HSE06, relaxed": 0.44}}, "stable_charge_at_the_conduction_edge,_before_any_hop": {"r²SCAN": "+1", "HSE06": "+1", "DD-PBE0": "+1", "HISS": "+1", "HSE06, relaxed": "+1"}, "those_methods_agree_on_it": true, "notes": ["In the second form at −1, in r²SCAN and HSE06, the highest filled level lies over the conduction edge or within 0.3 eV of it, so in a larger cell the band may take its electrons."], "note_on_the_runs": "A run of rough relaxations has up to four, with the time of all and the steps of the longest.", "run_times": ["rough r²SCAN relaxations of a search, in our DFT code, 57 runs (155 to 156 atoms): 64 to 2,198 s each on 4 vCPUs (AMD EPYC, Intel Xeon).", "relaxations with a learned potential, and not DFT, 2 runs (156 atoms): 6 to 7 s each on one shared H100.", "r²SCAN relaxation and single point, in our DFT code, 5 runs (155 to 156 atoms): 140 to 518 s each on 8 vCPUs (AMD EPYC, Intel Xeon).", "single points in HSE06, DD-PBE0, HISS, with the search for lower states, in our DFT code, 4 runs (155 to 156 atoms): 41 to 57 s each on one H100.", "HSE06 relaxation and single point, in our DFT code, 4 runs (155 to 156 atoms): 23 to 31 s each on one H100.", "r²SCAN force constants by finite differences, in our DFT code, 3 runs (156 atoms): 179 to 946 s each on 8 vCPUs (AMD EPYC, Intel Xeon).", "the molecule H₂ in each method, in our DFT code (2 atoms): 158 s on 8 vCPUs (AMD EPYC).", "single points in r²SCAN, HSE06, DD-PBE0, HISS, with the search for lower states, in our DFT code (155 atoms): 2,257 s on 32 vCPUs (AMD EPYC).", "single points in HSE06, with the search for lower states, in our DFT code (155 atoms): 869 s on 32 vCPUs (AMD EPYC)."]}